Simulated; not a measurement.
{"formula": "PbPtCl6", "space_group": "R-3m", "property": "orbital make-up of the electronic states", "method": {"name": "r²SCAN+rVV10, with Löwdin's projections of the states", "program": "our DFT code", "known_error": "In our tests on 61 crystals, our DFT code and VASP agreed within 0.05 eV on a centre and 1 point on a share nine times in ten, but another choice of orbitals often changes a share by 10 to 60% of itself, and typically moves a centre by 0.1 eV, or by 0.3 for an early metal's d and 0.7 for a metal's p."}, "notes": ["Our DFT code projects the states on free atoms' orbitals, made orthogonal by Löwdin's method, and our own script averages over energy, so counts and shares are approximate.", "A shell's centre is the mean energy of the middle 80% of its filled states, over all its element's atoms, and its marks are the means around their 10% and 90% points. Its count includes its share of the bonds, so a formally empty shell has one too.", "Energies are from the valence-band top, and states are counted down to −12 eV, or −17 for Pb 6s, Pb 6p and Cl 3p. A shell may have gaps between its marks, so its centre is a mean and needn't be a level. Weight in a distant band can pull a mark far out, and the centre too.", "The shares of the highest filled and the lowest empty state are means over any states that are degenerate with them. Those within 0.3 eV can differ, since a flatter band nearby can outweigh that state.", "The rest of the states lies in shells that aren't named, such as most elements' outer s, or in no orbital, as between the atoms. Most metals' empty p shells aren't projected on, so their neighbours' counts and shares take in part of that weight.", "These states are calculated without spin–orbit coupling, which would split Pb 6p and Pt 5d.", "The remaining notes are on the crystal's structure and ground state.", "In our tests on compounds of Rh, Ir, Pd, Pt or Au with oxygen or a halogen, the gap in r²SCAN+rVV10 was typically 30 to 50% narrower than HSE06's, which may itself be too wide."], "values": {"filled_shells": {"Pb 6s": {"electrons_per_atom": 2.0, "centre_eV": -6.47, "lower_mark_eV": -7.2, "upper_mark_eV": -1.7}, "Pb 6p": {"electrons_per_atom": 1.1, "centre_eV": null, "lower_mark_eV": null, "upper_mark_eV": -1.1}, "Pt 5d": {"electrons_per_atom": 8.0, "centre_eV": -3.51, "lower_mark_eV": -5.3, "upper_mark_eV": -0.4}, "Cl 3p": {"electrons_per_atom": 5.3, "centre_eV": -2.02, "lower_mark_eV": -4.9, "upper_mark_eV": -0.5}}, "shares_within_0.3_eV_of_the_valence_band_top_percent": {"Cl 3p": 70, "Pt 5d": 24, "Pb 6s": 5, "the rest": 1}, "shares_within_0.3_eV_of_the_conduction_band_bottom_percent": {"Cl 3p": 48, "Pt 5d": 42, "Pb 6p": 2, "the rest": 8}, "shares_of_the_highest_filled_state_percent": {"Cl 3p": 68, "Pt 5d": 25, "Pb 6s": 6}, "shares_of_the_lowest_empty_state_percent": {"Pt 5d": 44, "Cl 3p": 42, "Pb 6p": 5, "the rest": 9}}, "structure": {"cell": {"a": 9.994, "c": 7.368}, "sites": [["Pb", "3a", 0, 0, 0], ["Pt", "3b", 0, 0, 0.5], ["Cl", "18h", 0.1084, 0.8916, 0.6858]], "relaxed_in": "r²SCAN+rVV10", "starting_structure": "a calculated one, made by putting other elements into a structure from the Materials Project or the Crystallography Open Database and relaxing it with the learned potential PET-OMat"}, "ground_state": {"method": "r²SCAN+rVV10", "program": "our DFT code", "energy_above_hull_meV_per_atom": 70, "magnetic_order": "none"}, "notes_on_the_results": {"notes": ["Part of Pb 6p lies far down, among the s bands, which pull its lower mark down to −14.7 eV, and can pull its centre too, which comes out at −4.26 eV, so neither is given as a value.", "The remaining notes are on the crystal's structure and ground state.", "The crystal lies 70 meV per atom above another structure of this formula, one from Alexandria in space group C2/c."]}, "run_times": {"this_property": ["Our DFT code, r²SCAN+rVV10 single point with density of states (8 atoms, 5×5×5 k-mesh, 10×10×10 k-mesh for the density of states): 10 s on 16 vCPUs (Intel Xeon)."]}}